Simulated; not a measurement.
{"material": "Pb(001) on La₂O₃(0001) (A-type sesquioxide structure)", "family": "metal films on oxides and halides", "design": {"metal": "Pb(001)", "substrate": "La2O3(0001)"}, "interface": "Pb(001) on La₂O₃(0001) (A-type sesquioxide structure)", "metal_structure": "fcc", "model": "A clean film on a clean face, at 0 K. It is strained to a common cell with at least six of its atoms to a layer, and never to a smaller one or a multiple of that, even where the two lattices match, so it usually meets the face at many different sites. The work of adhesion is the work to part them, or twice the metal's surface energy if that is less. The contact angle follows from it by the Young–Dupré equation.", "method": "r²SCAN+rVV10 with PAW at 450 eV, in the DFT code. The learned potential PET-MAD searched for the face's reconstruction and the film's placing, and DFT relaxed the lowest that it found, with the ceramic's lower half held and the film's outer layers rigid. There is no dipole correction. Each material's crystal and surface energy, and an insulator's band edges, were calculated once beforehand, and aren't among this design's timed runs.", "check_against_measurements": {"summary": "The work of adhesion was compared with published wetting, mostly read at second hand (Harding 1970, Ogino 1973, Li 1992, Gladkikh 2015, and others). Nearly all is of liquid drops, whose works were divided by 0.78, the median ratio of the liquids' measured tensions to the calculated surface energies. On 46 pairs, changes were 0.73 J/m² off, against 0.84 for predicting none, but changes of substrate alone were no better than predicting none, and Fe, Co and Ni on silica came out about 1 J/m² too low. So the least change is supported only for a change of metal. A single contact angle, fitted to all pairs, does better, at 0.60. Pairs that reacted in the laboratory were left out, though some are allowed here, such as Ti on MgO. The angle was not scored, and the height and the barrier are unchecked. Three pairs that were found later, on Y₂O₃ and BaTiO₃, were missed by 0.4 to 0.6 J/m², and leave those figures nearly as they are. Only 16 of the listed crystals were compared, so the rest are unchecked, as are films of Sb, Bi and compounds.", "properties": {"work of adhesion": {"bar": "missed, with an error in a change of 0.73 J/m² where at most 0.45 was allowed, and 73% of signs right where 80% were needed", "least_change_taken_as_resolved": "0.8 J/m²"}}, "failed": {"a work of adhesion's change between two substrates": "an error in a change of 0.68 J/m², against a bar of 0.45 and 0.60 for predicting no change"}}, "work_of_adhesion_J_per_m2": 0.42, "work_to_part_J_per_m2": 0.42, "work_to_part_before_sides_relax_J_per_m2": 0.48, "work_to_part_by_PET_MAD_J_per_m2": 0.23, "given_back_as_sides_relax_J_per_m2": {"film": 0.03, "ceramic": 0.03}, "contact_angle_degrees": 96, "metal_surface_energy_J_per_m2": 0.47, "ceramic_surface_energy_mean_of_both_faces_J_per_m2": 0.98, "first_layer_above_highest_ceramic_atom_angstrom": 2.82, "first_layer_to_nearest_ceramic_atom": {"Pb–O": {"least_angstrom": 2.66, "mean_angstrom": 3.2, "film_atoms": 10, "film_atoms_near_the_least": 4, "near_means_within_angstrom": 0.35}, "Pb–La": {"least_angstrom": 3.83, "mean_angstrom": 3.9, "film_atoms": 10, "film_atoms_near_the_least": 10, "near_means_within_angstrom": 0.35}}, "in_the_top_angstrom_of_a_cell_of_the_bare_face": "1 O and 1 La", "area_angstrom2": 120.3, "film_principal_strains": [0.0094, -0.0287], "angle_as_laid_between_film_shortest_in_plane_bond_and_face_shortest_repeat_degrees": 0.0, "k_mesh": [4, 2, 1], "electron_barrier_with_HSE06_edges_eV": 2.13, "ceramic_HSE06_gap_on_its_mesh_eV": 5.29, "barrier_range_over_the_middle_atoms_eV": 0.28, "barrier_definition": "The bulk's HSE06 conduction edge, lined up on the electrostatic potential at the slab's middle atoms, less the slab's r²SCAN+rVV10 Fermi level. The range is the span of those atoms' line-ups. That span is between single sites of a thin, relaxed slab, and isn't the mean's error. In 173 test designs the innermost atoms alone moved the mean by at most about 0.25 eV.", "bulk_HSE06_and_r2SCAN_edges_seconds_on_16_CPUs": 53, "structure_relaxed_by_PET_MAD": {"cell_angstrom": [[0.0, 6.805, 0.0], [-17.679, 3.402, 0.0], [0.0, 0.0, 31.986]], "elements": ["O", "O", "O", "O", "O", "O", "O", "O", "O", "La", "La", "La", "La", "La", "La", "La", "La", "La", "O", "O", "O", "O", "O", "O", "O", "O", "O", "La", "La", "La", "La", "La", "La", "La", "La", "La", "O", "O", "O", "O", "O", "O", "O", "O", "O", "O", "O", "O", "O", "O", "O", "O", "O", "O", "La", "La", "La", "La", "La", "La", "La", "La", "La", "O", "O", "O", "O", "O", "O", "O", "O", "O", "La", "La", "La", "La", "La", "La", "La", "La", "La", "O", "O", "O", "O", "O", "O", "O", "O", "O", "Pb", "Pb", "Pb", "Pb", "Pb", "Pb", "Pb", "Pb", "Pb", "Pb", "Pb", "Pb", "Pb", "Pb", "Pb", "Pb", "Pb", "Pb", "Pb", "Pb", "Pb", "Pb", "Pb", "Pb", "Pb", "Pb", "Pb", "Pb", "Pb", "Pb", "Pb", "Pb", "Pb", "Pb", "Pb", "Pb", "Pb", "Pb", "Pb", "Pb"], "positions_angstrom": [[-13.745, 5.675, 5.5], [-15.709, 9.077, 5.5], [-9.816, 5.675, 5.5], [-11.78, 2.272, 5.5], [-5.888, 5.675, 5.5], [-7.852, 2.272, 5.5], [-17.674, 5.675, 5.5], [-1.959, 5.675, 5.5], [-3.923, 2.272, 5.5], [-11.768, 4.549, 6.103], [-13.733, 7.951, 6.103], [-7.84, 4.549, 6.103], [-9.804, 7.951, 6.103], [-3.911, 4.549, 6.103], [-5.876, 1.147, 6.103], [-15.697, 4.549, 6.103], [-17.662, 7.951, 6.103], [-1.947, 1.147, 6.103], [-13.769, 3.388, 7.606], [-15.734, 6.79, 7.606], [-9.841, 3.388, 7.606], [-11.805, 6.79, 7.606], [-5.912, 3.388, 7.606], [-7.876, 6.79, 7.606], [-0.019, 6.79, 7.606], [-1.983, 3.388, 7.606], [-3.948, 6.79, 7.606], [-13.746, 5.673, 9.084], [-15.711, 9.076, 9.084], [-9.818, 5.673, 9.084], [-11.782, 2.271, 9.084], [-5.889, 5.673, 9.084], [-7.853, 2.271, 9.084], [-17.675, 5.673, 9.084], [-1.96, 5.673, 9.084], [-3.925, 2.271, 9.084], [-11.786, 4.536, 9.743], [-13.75, 7.939, 9.743], [-7.857, 4.536, 9.743], [-9.822, 7.939, 9.743], [-3.929, 4.536, 9.743], [-5.893, 1.134, 9.743], [-15.715, 4.536, 9.743], [-0.0, 4.536, 9.743], [-1.964, 1.134, 9.743], [-13.73, 5.679, 11.538], [-15.728, 9.066, 11.558], [-9.807, 5.662, 11.561], [-11.803, 2.278, 11.536], [-5.888, 5.654, 11.576], [-7.865, 2.288, 11.514], [0.012, 2.288, 11.516], [-1.969, 5.655, 11.575], [-3.927, 2.291, 11.506], [-11.78, 4.536, 12.191], [-13.758, 7.941, 12.19], [-7.855, 4.52, 12.191], [-9.829, 7.954, 12.184], [-3.93, 4.512, 12.191], [-5.896, 7.961, 12.179], [-15.708, 4.55, 12.184], [-17.684, 7.924, 12.191], [-1.963, 1.156, 12.179], [-13.806, 3.435, 13.736], [-15.681, 6.748, 13.711], [-9.844, 3.336, 13.708], [-11.721, 6.85, 13.741], [-5.892, 3.299, 13.69], [-7.814, 6.936, 13.764], [-0.04, 0.125, 13.761], [-1.956, 3.301, 13.691], [-3.927, 6.968, 13.772], [-13.765, 5.685, 15.228], [-15.692, 9.104, 15.229], [-9.842, 5.706, 15.23], [-11.773, 9.085, 15.226], [-5.9, 5.731, 15.216], [-7.854, 2.291, 15.199], [-0.003, 2.29, 15.199], [-1.954, 5.729, 15.216], [-3.93, 2.3, 15.19], [-11.784, 4.549, 15.814], [-13.746, 7.95, 15.83], [-7.852, 4.57, 15.706], [-9.81, 7.958, 15.982], [-3.925, 4.584, 15.67], [-5.889, 7.973, 16.028], [-15.721, 4.554, 15.968], [0.002, 4.568, 15.712], [-1.965, 1.168, 16.026], [-9.176, 4.692, 18.869], [-9.362, 8.08, 18.605], [-12.859, 8.105, 18.805], [-16.375, 8.094, 18.868], [-19.864, 8.068, 18.876], [-23.366, 8.069, 18.875], [-12.694, 4.703, 18.813], [-16.185, 4.676, 18.614], [-19.776, 11.46, 18.538], [-23.436, 11.462, 18.54], [-7.468, 3.01, 21.221], [-7.466, 6.394, 21.22], [-11.001, 6.431, 21.225], [-14.539, 6.436, 21.225], [-18.071, 6.413, 21.222], [-21.609, 6.401, 21.219], [-11.0, 9.839, 21.225], [-14.536, 9.833, 21.229], [-18.067, 9.797, 21.223], [-21.606, 9.772, 21.217], [-9.238, 4.733, 24.01], [-9.238, 8.136, 24.01], [-12.773, 8.136, 24.01], [-16.309, 8.136, 24.01], [-19.845, 8.136, 24.01], [-23.381, 8.136, 24.01], [-12.773, 4.733, 24.01], [-16.309, 4.733, 24.01], [-19.845, 11.538, 24.01], [-23.381, 11.538, 24.01], [-7.47, 3.032, 26.486], [-7.47, 6.434, 26.486], [-11.005, 6.434, 26.486], [-14.541, 6.434, 26.486], [-18.077, 6.434, 26.486], [-21.613, 6.434, 26.486], [-11.005, 9.837, 26.486], [-14.541, 9.837, 26.486], [-18.077, 9.837, 26.486], [-21.613, 9.837, 26.486]]}, "structure_relaxed_by_DFT": {"cell_angstrom": [[0.0, 6.805, 0.0], [-17.679, 3.402, 0.0], [0.0, 0.0, 31.986]], "elements": ["O", "O", "O", "O", "O", "O", "O", "O", "O", "La", "La", "La", "La", "La", "La", "La", "La", "La", "O", "O", "O", "O", "O", "O", "O", "O", "O", "La", "La", "La", "La", "La", "La", "La", "La", "La", "O", "O", "O", "O", "O", "O", "O", "O", "O", "O", "O", "O", "O", "O", "O", "O", "O", "O", "La", "La", "La", "La", "La", "La", "La", "La", "La", "O", "O", "O", "O", "O", "O", "O", "O", "O", "La", "La", "La", "La", "La", "La", "La", "La", "La", "O", "O", "O", "O", "O", "O", "O", "O", "O", "Pb", "Pb", "Pb", "Pb", "Pb", "Pb", "Pb", "Pb", "Pb", "Pb", "Pb", "Pb", "Pb", "Pb", "Pb", "Pb", "Pb", "Pb", "Pb", "Pb", "Pb", "Pb", "Pb", "Pb", "Pb", "Pb", "Pb", "Pb", "Pb", "Pb", "Pb", "Pb", "Pb", "Pb", "Pb", "Pb", "Pb", "Pb", "Pb", "Pb"], "positions_angstrom": [[-13.745, 5.675, 5.5], [-15.709, 9.077, 5.5], [-9.816, 5.675, 5.5], [-11.78, 2.272, 5.5], [-5.888, 5.675, 5.5], [-7.852, 2.272, 5.5], [-17.674, 5.675, 5.5], [-1.959, 5.675, 5.5], [-3.923, 2.272, 5.5], [-11.768, 4.549, 6.103], [-13.733, 7.951, 6.103], [-7.84, 4.549, 6.103], [-9.804, 7.951, 6.103], [-3.911, 4.549, 6.103], [-5.876, 1.147, 6.103], [-15.697, 4.549, 6.103], [-17.662, 7.951, 6.103], [-1.947, 1.147, 6.103], [-13.769, 3.388, 7.606], [-15.734, 6.79, 7.606], [-9.841, 3.388, 7.606], [-11.805, 6.79, 7.606], [-5.912, 3.388, 7.606], [-7.876, 6.79, 7.606], [-0.019, 6.79, 7.606], [-1.983, 3.388, 7.606], [-3.948, 6.79, 7.606], [-13.746, 5.673, 9.084], [-15.711, 9.076, 9.084], [-9.818, 5.673, 9.084], [-11.782, 2.271, 9.084], [-5.889, 5.673, 9.084], [-7.853, 2.271, 9.084], [-17.675, 5.673, 9.084], [-1.96, 5.673, 9.084], [-3.925, 2.271, 9.084], [-11.786, 4.536, 9.743], [-13.75, 7.939, 9.743], [-7.857, 4.536, 9.743], [-9.822, 7.939, 9.743], [-3.929, 4.536, 9.743], [-5.893, 1.134, 9.743], [-15.715, 4.536, 9.743], [0.0, 4.536, 9.743], [-1.964, 1.134, 9.743], [-13.734, 5.682, 11.532], [-15.726, 9.064, 11.556], [-9.808, 5.659, 11.56], [-11.799, 2.28, 11.528], [-5.889, 5.653, 11.58], [-7.858, 2.29, 11.508], [0.003, 2.289, 11.509], [-1.967, 5.653, 11.578], [-3.928, 2.289, 11.501], [-11.787, 4.536, 12.197], [-13.748, 7.942, 12.197], [-7.859, 4.519, 12.203], [-9.822, 7.954, 12.186], [-3.927, 4.513, 12.204], [-5.892, 7.959, 12.181], [-15.712, 4.552, 12.187], [-17.674, 7.922, 12.203], [-1.962, 1.154, 12.181], [-13.791, 3.441, 13.676], [-15.7, 6.744, 13.663], [-9.838, 3.329, 13.668], [-11.736, 6.851, 13.682], [-5.886, 3.296, 13.673], [-7.841, 6.932, 13.709], [-0.021, 0.118, 13.708], [-1.969, 3.297, 13.674], [-3.928, 6.94, 13.721], [-13.764, 5.679, 15.188], [-15.7, 9.103, 15.18], [-9.835, 5.702, 15.18], [-11.768, 9.08, 15.192], [-5.894, 5.708, 15.175], [-7.851, 2.271, 15.186], [-0.004, 2.271, 15.187], [-1.959, 5.707, 15.176], [-3.928, 2.276, 15.186], [-11.78, 4.552, 15.702], [-13.755, 7.953, 15.706], [-7.853, 4.564, 15.605], [-9.818, 7.946, 15.879], [-3.928, 4.568, 15.604], [-5.891, 7.944, 15.938], [-15.714, 4.546, 15.855], [-0.003, 4.561, 15.616], [-1.965, 1.14, 15.94], [-9.188, 4.664, 18.843], [-9.323, 8.071, 18.663], [-12.814, 8.093, 18.82], [-16.358, 8.084, 18.845], [-19.849, 8.071, 18.857], [-23.372, 8.066, 18.856], [-12.729, 4.684, 18.82], [-16.241, 4.675, 18.693], [-19.8, 11.465, 18.595], [-23.427, 11.467, 18.598], [-7.468, 3.024, 21.186], [-7.459, 6.408, 21.176], [-10.987, 6.412, 21.182], [-14.555, 6.423, 21.187], [-18.088, 6.428, 21.194], [-21.618, 6.44, 21.184], [-10.996, 9.821, 21.177], [-14.555, 9.821, 21.171], [-18.085, 9.815, 21.173], [-21.61, 9.803, 21.167], [-9.237, 4.717, 23.85], [-9.237, 8.119, 23.85], [-12.773, 8.119, 23.85], [-16.308, 8.119, 23.85], [-19.844, 8.119, 23.85], [-23.38, 8.119, 23.85], [-12.773, 4.717, 23.85], [-16.308, 4.717, 23.85], [-19.844, 11.521, 23.85], [-23.38, 11.521, 23.85], [-7.469, 3.015, 26.327], [-7.469, 6.418, 26.327], [-11.005, 6.418, 26.327], [-14.541, 6.418, 26.327], [-18.076, 6.418, 26.327], [-21.612, 6.418, 26.327], [-11.005, 9.82, 26.327], [-14.541, 9.82, 26.327], [-18.076, 9.82, 26.327], [-21.612, 9.82, 26.327]]}, "run_times": ["search of a film's placings with PET-MAD (130 atoms): 103 s on 16 vCPUs (AMD EPYC).", "r²SCAN+rVV10 relaxation of a slab, 5 runs (40 to 130 atoms): 54 to 602 s each on 16 vCPUs (AMD EPYC, Intel Xeon).", "r²SCAN+rVV10 levels of a slab (130 atoms): 195 s on 16 vCPUs (Intel Xeon)."]}